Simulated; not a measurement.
{"formula": "Ca3NiAg", "space_group": "P2_1/m", "property": "magnetic moments under pressure", "method": {"name": "r²SCAN, from cells of slightly less and more volume with the shape and atoms relaxed, at 0 K", "program": "dft", "known_error": "In our tests of r²SCAN on three strongly magnetic metals, the net moment's fall with pressure was within 12% of the measured one in two of them, but three times too small in YFe₂, and in 29 crystals whose d ln m/d ln V was 1 or more, another meta-GGA found no magnetic order in half, and typically differed by a factor of two in the rest."}, "caution": "The crystal's structure or ground state is in some doubt; see the notes after the results.", "structure": {"cell": {"a": 8.08, "b": 4.16, "c": 8.536, "beta": 110.14}, "sites": [["Ca", "2e", 0.0815, 0.25, 0.2382], ["Ca", "2e", 0.3021, 0.25, 0.9165], ["Ca", "2e", 0.6592, 0.25, 0.4154], ["Ni", "2e", 0.0411, 0.25, 0.5581], ["Ag", "2e", 0.6409, 0.25, 0.8022]], "relaxed_in": "r²SCAN", "starting_structure": "a calculated one from the Alexandria database"}, "values": {"log_moment_slope_with_log_volume": 2.64, "hydrostatic_bulk_modulus_GPa": 32.8}, "ground_state": {"method": "r²SCAN", "program": "dft", "energy_above_hull_meV_per_atom": 27, "magnetic_order": "antiferromagnetic", "kind_of_order_is_decided_in_this_method": false}, "notes_on_the_results": {"notes": ["With 2% less and more volume (steps of 0.02 in ln V), and the shape and atoms relaxed, in the same magnetic order, the pressure changes by +0.69 and −0.62 GPa, which is a bulk modulus of 32.8 GPa. Each 1% of volume changes a by 0.32%, b by 0.08% and c by 0.47%, and the angles too.", "The integral of the spin density's size, which is 0.11 μB per atom, changes by −5.50% when squeezed and by +5.07% when stretched, so d ln m/d ln V is 2.64.", "The remaining notes are on the crystal's structure and ground state.", "The magnetic order is undecided, since the lowest states are too close to rank with confidence. DFT often gives a metal weak moments that the real one lacks, so this one's may not be real."]}, "run_times": {"this_property": ["r²SCAN relaxation in a fixed cell, 9 runs (20 atoms, 180 k-points, spin-polarised): from 2.9 min (2 steps) to 5.5 min (4 steps) on 16 vCPUs (AMD EPYC), summing to 38 min."]}}